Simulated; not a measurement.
{"formula": "RbCo2Se2", "space_group": "I4/mmm", "property": "magnetic ground state among collinear orders", "method": {"name": "r²SCAN", "program": "dft", "known_error": "On insulators without a U in our tests, it told rightly whether a magnet has a net moment or is an antiferromagnet in 124 of 135, missed measured ordered moments by 0.4 μB on average, and gave an order to 9 of 22 that really have none. Its competing phases and elements may have used one too. Put on one zero, their energies agreed within 0.13 meV per atom in nine of ten, but about one magnetic run in fifty ended in another state."}, "notes": ["The moments are spins alone, and a site's is that within a sphere whose radius is about 0.4 of its atom's shortest bond.", "r²SCAN's large moments can open a gap in a chalcogenide or pnictide of Fe, Co or Ni that is really a metal, as FeSe is, though a real gap may also be over twice as wide.", "r²SCAN puts the magnetic metals Cr, Fe and Co too low in energy beside many of their compounds, so this crystal's energy above the hull may be too high."], "caution": "Some of these results are doubtful; see the notes after them.", "values": {"magnetic_order": "antiferromagnetic", "kind_of_order_is_decided_in_this_method": true, "net_moment_μB_per_formula_unit": 0.0, "site_moments_μB": {"Co": [2.08, -2.08], "Se": [0.13, -0.13, 0.0]}, "list_of_orders": [{"order": "spins opposed in none of the Co–Co pairs at 2.71 Å and all at 7.44 Å", "energy_meV_per_magnetic_atom": -1.1}, {"order": "spins opposed in none of the Co–Co pairs at 2.71 Å and half at 7.44 Å", "energy_meV_per_magnetic_atom": -0.5}, {"order": "parallel spins", "energy_meV_per_magnetic_atom": 0}, {"order": "spins opposed in 1/4 of the Co–Co pairs at 2.71 Å and all at 7.44 Å", "energy_meV_per_magnetic_atom": 25}, {"order": "the ground state's order (spins opposed in 1/4 of the Co–Co pairs at 2.71 Å and none at 7.44 Å)", "energy_meV_per_magnetic_atom": 25}, {"order": "spins opposed in all of the Co–Co pairs at 2.71 Å and all at 7.44 Å", "energy_meV_per_magnetic_atom": 274}]}, "structure": {"cell": {"a": 3.851, "c": 14.806}, "sites": [["Rb", "2a", 0, 0, 0], ["Co", "4d", 0, 0.5, 0.25], ["Se", "4e", 0, 0, 0.3517]], "relaxed_in": "r²SCAN", "starting_structure": "a calculated one from the Materials Project"}, "measured": ["The measured magnetic order is ferromagnetic, at 2 K, by magnetisation measurements, on a single crystal (Huang et al., arXiv:2103.06528, 2021).", "A real order can be non-collinear, or repeat over a longer distance than any of the few arrangements that are calculated."], "ground_state": {"method": "r²SCAN", "program": "dft", "energy_above_hull_meV_per_atom": 55}, "notes_on_the_results": {"notes": ["By their coarse meshes of k-points, the list's energies can be several meV off.", "Spins are opposed in 1/4 of the Co–Co pairs at 2.72 Å and in half at 3.85 Å. The spins form (110) layers 2.7 Å apart, two up and two down.", "This is the lowest state found from 11 collinear starts. The list's distances and energies, per Co, are from rougher runs with fewer k-points, on the structure relaxed from parallel spins. With the two compared states relaxed and with the full k-points, this state lies 7.6 meV per Co below parallel spins. The order that is lowest in the list ends 6.5 meV per Co above this one. The list leaves out further states, from +85 up. In the list, the states at −1.1, −0.5, 0 and +274 are metals.", "In its magnetic order, a distortion strains the crystal by up to 0.4% and shifts atoms by up to 0.09 Å, which is averaged out in the structure that is given."]}}